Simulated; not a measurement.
{"formula": "InNbO4", "space_group": "C2/m", "property": "point defect", "of": {"defect": "Cl on O's site", "site": ["O", "4i", 0.1312, 0, 0.9877]}, "method": {"name": "r²SCAN supercell at one k-point, searched from several starting structures in PBEsol, relaxed in VASP, given its energies by single points in our DFT code, corrected for its size, and set against HSE06's band edges", "program": "VASP 6.6.1 for the supercells' structures, with our DFT code for their energies, our DFT code for the band edges and the permittivity, and pydefect 0.10.1 for the correction", "known_error": "Twenty donors' levels were 0.15 eV from measured ones on average, but the seven deeper than 0.1 eV were 0.4 off and the worst 1.4; formation energies were 0.5 eV off for Schottky and Frenkel pairs, nearly all in halides, and a like calculation of neutral oxygen vacancies was 0.8 eV off. All those tests but the oxygen vacancies' had VASP's energies for the supercells, and not our DFT code's. The cells weren't relaxed again in our DFT code, which would usually change the energies only slightly. A capture's relaxation and emission peak are more sensitive to that."}, "notes": ["Only the nearest neighbours are listed, so longer bonds may be left out. In such a compound of Nb, HSE06's gap may be too wide as well as too narrow, and the levels' depths err with it. The edges' error also passes into the formation energies of charged states, and of those with a shallow or localised carrier.", "The remaining notes are on the crystal's structure and ground state.", "In a wide-gap oxide of Ti, V, Nb, Ta, Mo or W, the gap in r²SCAN is typically 0 to 15% below the measured edge of absorption, by our tests."], "caution": "Some of these results are doubtful; see the notes after them.", "structure": {"cell": {"a": 13.252, "b": 3.89, "c": 6.967, "beta": 107.35}, "sites": [["In", "4i", 0.1942, 0, 0.2986], ["Nb", "4i", 0.0985, 0, 0.7177], ["O", "4i", 0.0502, 0, 0.3695], ["O", "4i", 0.1312, 0, 0.9877], ["O", "4i", 0.2468, 0, 0.6472], ["O", "4i", 0.3731, 0, 0.3051]], "relaxed_in": "r²SCAN", "starting_structure": "a calculated one from the Open Quantum Materials Database"}, "values": {"host_band_gap_eV": 5.05, "stable_charges": [1, 0], "further_charges_may_be_stable": true, "transition_levels": [{"charges": "+1/0", "above_valence_band_eV": 4.0, "below_conduction_band_eV": 1.06}], "formation_energy_with_fermi_level_at_valence_band_top_eV": {"+1": -2.13, "0": 1.86}, "formation_energy_with_fermi_level_in_mid_gap_eV": 0.4, "growth_for_these_energies": {"favours_the_defect": "most", "chemical_potentials_from_elements_at_0_K_eV": {"Cl": -1.8, "O": -2.98}, "in_equilibrium_with": ["solid Nb₂O₅ from the Materials Project", "solid In₂Cl₃ (structure by analogy)"]}, "unpaired_electrons": {"+1": 0, "0": 1}, "capture_of_a_carrier": {"charge_before": 0, "captures": "hole", "zero_phonon_line_eV": 4.0, "relaxation_energy_eV": 0.77, "mean_phonon_energy_meV": 79, "huang_rhys_factor": null, "classical_barrier_to_nonradiative_capture_eV": 3.37, "emission_peak_if_radiative_eV": 3.22, "emission_width_at_300_K_eV": 0.61}}, "ground_state": {"method": "r²SCAN", "program": "our DFT code", "energy_above_hull_meV_per_atom": 45, "magnetic_order": "none"}, "notes_on_the_results": {"notes": ["Charges from +1 to −1 were calculated, in a supercell of 72 atoms whose images lie 9.9 Å apart. There, at one mean-value k-point, away from Γ, VASP relaxed 14 defect structures with PBEsol, and then, with r²SCAN, the best at each charge that the defect held. A relaxation stops, often at its first step in the second functional, once it is predicted to gain under 4 meV more in the first or 8 meV in the second, and that gain is counted. One that runs out of steps may have up to 50 meV left. The size correction (after Kumagai and Oba) uses a static permittivity of 11 to 32 by axis. Of three sites it is on the one that is lowest at a charge of +1, by 1.00 and 1.10 eV in PBEsol. Its other charges were started only there, and on another site its levels may differ. Of the four sites that O has, only three were calculated.", "Aligned by the mean electrostatic potential, HSE06's valence-band top lies 0.71 eV below r²SCAN's, and its conduction-band bottom 0.40 eV above r²SCAN's, whose gap is 3.94 eV with the supercell's settings. Unless it is said below, a deep level stays put while those edges move, so its depth changes by that edge's shift.", "The formation energies and levels are from single points in our DFT code with r²SCAN, at the same k-point, on the structures that VASP relaxed: the perfect cell's and the defect's at charges of +1, 0 and −1. The elements' energies are our DFT code's too, as the chemical potentials are. The structures, the spins, the orbitals that decide which states count and the relaxation that follows a capture are VASP's. So are r²SCAN's own gap and band edges above, and the energy by which the perfect crystal traps a carrier, which therefore compares only roughly with the energies here.", "At a charge of +1, it has 1 In at 2.44 Å, 1 Nb at 2.44 Å and 3 O at 2.81 to 2.89 Å, where O had 1 Nb at 1.80 Å, 1 In at 2.08 Å and 2 O at 2.81 to 2.90 Å, and lies 0.9 Å off the site. At a charge of 0, with one unpaired electron and 78% of the atoms' spin on one Nb, it has 1 In at 2.41 Å, 1 Nb at 2.44 Å and 2 O at 2.88 Å, where O had 1 Nb at 1.80 Å, 1 In at 2.08 Å and 1 O at 2.81 Å, and lies 1.0 Å off the site. At a charge of −1, it has 1 In at 2.41 Å, 1 Nb at 2.44 Å and 2 O at 2.87 to 2.91 Å, where O had 1 Nb at 1.80 Å, 1 In at 2.08 Å and 1 O at 2.81 Å, and lies 0.9 Å off the site.", "At a charge of 0 the defect can capture a hole from the valence-band top, which frees 4.00 eV. The atoms then move, and give 0.77 eV to phonons, so the emission peaks at 3.22 eV. Of that relaxation, 0.34 eV is the correction for the cell's size, mostly for the ions' polarisation beyond it. The motion and its forces are only those within the cell. By the forces that set off that motion, the phonons' mean energy is 79 meV, and so the Huang–Rhys factor is 9.7. That makes the band 0.58 eV wide at half its height in the cold, and 0.61 eV at 300 K. The two states' parabolas cross 3.4 eV up, which is the classical barrier to capture without light. Any error in HSE06's gap passes into these energies. Stiff modes rule the phonons' mean energy, and far softer ones may rule the atoms' motion, so that Huang–Rhys factor can't be trusted. The hole is taken from its band's edge, though by this method it first traps itself in this crystal, by 0.64 eV, which would lower the zero-phonon line by as much. In our tests in GaN, this method's emission peaks were 0.15 to 0.9 eV too low.", "The energy at a charge of −1 turns on whether one of its orbitals shifts with a band edge from r²SCAN to HSE06, so neither that nor its levels are settled. Whether a charge more negative than 0 is stable isn't known, since that turns on an energy that this method can't give.", "These numbers aren't settled, and are only for information. With the Fermi level at the valence-band top, the formation energy came out at 6.80 eV at a charge of −1. Counted from the valence-band top, the runs put the level (0/−1) at 4.93 eV.", "Cl₂ and O₂ are taken as no richer than at 1000 K and 1 bar, and all else is at 0 K. With the Fermi level less than 2.13 eV above the valence-band top its energy is below zero, so it would form until it had pushed the Fermi level back. The supercell's shape and volume were held, and the strain around this Cl reaches its images, so the formation energies may be too high or too low.", "The remaining notes are on the crystal's structure and ground state.", "The crystal lies 45 meV per atom above another structure of this formula, a measured one (COD 1524100) in space group P2/c."]}, "run_times": {"this_property": ["Our DFT code, r²SCAN single point (12 atoms, 72 k-points): 7 s on 4 vCPUs (Intel Xeon).", "Our DFT code, HSE06 single point with band energies (12 atoms, 36 k-points, bands at 5 k-points): 40 s on 16 vCPUs (Intel Xeon).", "Our DFT code, r²SCAN single point with band energies (12 atoms, 135 k-points, bands at 4 k-points): 13 s on 4 vCPUs (Intel Xeon).", "Our DFT code, r²SCAN DFPT Γ-point phonons, permittivity and Born charges with their ground state (12 atoms, 72 k-points, further k-points of its own for the field's response): 22 s on 16 vCPUs (AMD EPYC).", "pydefect, finite-size charge corrections, 14 runs: 2 to 3 s each on 4 vCPUs, summing to 30 s.", "Our DFT code, r²SCAN single point, 4 runs (72 atoms, 1 k-point): from 18 s to 57 s (spin-polarised) on 4 vCPUs (Intel Xeon), summing to 2.0 min.", "Its runs, timed or not, include those on the perfect crystal, and any on an element, but not those behind its hull of competing phases."]}}